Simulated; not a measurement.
{"formula": "Sr3AlGe3", "space_group": "C2/m", "property": "relaxed structure and formation energy", "method": {"name": "r²SCAN", "program": "dft", "known_error": "On alloys and other crystals with few anions or none in our tests, it missed measured formation enthalpies by 0.05 eV per atom and volumes by 1.5% on average. Its competing phases and elements may have used any of our builds. Put on one zero, their energies agreed within 0.13 meV per atom in nine of ten, but about one magnetic run in fifty ended in another state."}, "notes": ["A learned potential took the relaxation's first steps, and DFT finished it. No distortion of lower symmetry was looked for, except any that an order of spins or orbitals brings, so the crystal may be unstable against one.", "The hull is built from a list of measured and predicted phases of these elements, in the same method. Most of those were relaxed by a learned potential and then loosely by DFT, which in a few left the potential's cell as it was.", "The states at the Fermi level are averaged over about 0.1 eV.", "A label such as Sr1 counts that element's sites, in the structure's order.", "The formation energy is relative to fcc Sr (ferromagnetic in r²SCAN, unlike the real metal; the moments lower that metal by about 8 meV per Sr atom), fcc Al and diamond Ge.", "Our list of phases has no other structure of this formula, so none was compared."], "values": {"formation_energy_eV_per_atom": -0.624, "energy_above_hull_meV_per_atom": 26, "cohesive_energy_eV_per_atom": 3.57, "band_gap_eV": 0.0, "states_at_fermi_level_per_eV_per_atom": 0.22, "unenhanced_sommerfeld_coefficient_mJ_per_K2_per_mol_of_atoms": 0.52, "density_g_per_cm3": 4.46, "volume_Å3_per_atom": 27.02, "magnetic_order": "none", "dimensions_of_bonding": 3, "is_polar": false, "nearest_neighbours_Å": {"Al–Ge": 2.57, "Ge–Ge": 2.64, "Sr–Ge": 3.04}, "neighbours": {"Sr1": "7 Ge at 3.28 to 3.54 Å, 4 Al (2 at 3.30, 1 at 3.59 and 1 at 3.60 Å) and 5 Sr at 3.56 to 4.21 Å", "Sr2": "7 Ge (4 at 3.24, 2 at 3.35 and 1 at 3.51 Å) and 8 Sr at 3.81 to 4.21 Å", "Sr3": "6 Ge at 3.04 to 3.52 Å, 2 Al at 3.45 Å and 7 Sr at 3.81 to 4.17 Å", "Al": "4 Ge (1 at 2.57, 2 at 2.65 and 1 at 2.69 Å) and 6 Sr at 3.30 to 3.60 Å", "Ge1": "3 Al (1 at 2.57 and 2 at 2.65 Å) and 6 Sr (1 at 3.04 and 5 at 3.41 to 3.54 Å)", "Ge2": "2 Ge at 2.64 Å (106° apart) and 7 Sr at 3.21 to 3.51 Å", "Ge3": "1 Ge at 2.64 Å, 1 Al at 2.69 Å (Ge–Ge–Al 112°) and 7 Sr at 3.24 to 3.52 Å"}, "shortest_distances_of_other_pairs_Å": {"Al–Al": 3.68}, "lowest_mixture_of_other_formulas": [{"formula": "SrGe", "space_group": "Cmcm", "share_of_atoms": 0.571, "formation_energy_eV_per_atom": -0.721, "structure_is_from": "the Materials Project"}, {"formula": "SrAlGe", "space_group": "P-6m2", "share_of_atoms": 0.429, "formation_energy_eV_per_atom": -0.557, "structure_is_from": "the Materials Project"}], "energy_above_that_mixture_meV_per_atom": 26}, "structure": {"cell": {"a": 11.837, "b": 4.652, "c": 14.623, "beta": 110.03}, "sites": [["Sr", "4i", 0.0188, 0, 0.3844], ["Sr", "4i", 0.1027, 0, 0.9223], ["Sr", "4i", 0.2325, 0, 0.2261], ["Al", "4i", 0.2787, 0, 0.603], ["Ge", "4i", 0.3327, 0, 0.4473], ["Ge", "4i", 0.3999, 0, 0.9239], ["Ge", "4i", 0.4686, 0, 0.77]], "relaxed_in": "r²SCAN", "before_relaxation": {"source": "a calculated one from the Alexandria database", "space_group": "C2/m", "cell": {"a": 11.847, "b": 4.684, "c": 14.699, "beta": 110.02}, "sites": [["Sr", "4i", 0.0187, 0, 0.3832], ["Sr", "4i", 0.1042, 0, 0.9225], ["Sr", "4i", 0.2334, 0, 0.2267], ["Al", "4i", 0.2778, 0, 0.6041], ["Ge", "4i", 0.336, 0, 0.4487], ["Ge", "4i", 0.3993, 0, 0.9243], ["Ge", "4i", 0.4701, 0, 0.7706]]}}, "notes_on_the_results": {"notes": ["No moments survive from a start with parallel spins.", "It has no gap, as the valence and conduction bands overlap, by at least 0.49 eV."]}, "run_times": {"relaxation_and_ground_state": ["The learned potential PET-MAD, first guess at the structure, which DFT may not use (14 atoms): 12 s on 4 vCPUs (Intel Xeon).", "r²SCAN single point (14 atoms, 30 k-points, spin-polarised): 20 s on 4 vCPUs (Intel Xeon).", "r²SCAN single point, 3 runs (14 atoms): from 6 s (108 k-points, light settings) to 36 s (288 k-points) on 16 vCPUs (Intel Xeon), summing to 58 s.", "r²SCAN relaxation (14 atoms, 120 k-points, 7 steps): 23 s on 16 vCPUs (Intel Xeon).", "r²SCAN single point with band energies, 3 runs (14 atoms, 144 k-points): from 10 s (bands at 49 k-points) to 33 s (bands at 178 k-points) on 16 vCPUs, summing to 59 s.", "Together these used 39 vCPU-minutes."]}}